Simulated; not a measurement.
{"material": "amorphous SiO₂/largely crystalline HfO₂ with an oxide layer of 50% Ac and 50% Zr", "family": "dipole layers between amorphous silica and largely crystalline hafnia", "design": {"dopant": "Zr", "codopant": "Ac", "share": 50}, "added_cations_1e14_per_cm2": {"Ac": 3.63, "Zr": 3.63}, "method": "Learned potentials made this structure. NEP89 quenched the two films, and PET-MAD relaxed them, and then, with every mass set to 25 u, melted the middle of the stack at 5000 K, held it at 3200 K for 4.5 ps, cooled it to 1400 K in 9 ps and then to 100 K, and relaxed it. r²SCAN at 500 eV (PAW, Γ point, dipole correction) then relaxed it for up to 12 steps, towards 0.12 eV/Å. Atoms tagged 0 stayed where the potentials put them, and those tagged 2 moved as one body. The undoped stacks' and crystalline oxides' values were calculated beforehand in the DFT code, with the same PAW files. A threshold shift is the vacuum step of a blank, which is the same stack with a layer of HfO₂, less this stack's.", "check_against_measurements": "This method missed its check: for six elements, differences between mean shifts were 0.32 V off, where 0.25 was allowed and predicting no change gives 0.44. That supports a large change's direction, and not its size. The other quantities are unchecked. No measured shift was compared for Ac. No measured shift was compared for Zr.", "limits": "There is no silicon channel, gate metal or fixed charge, and the layer was put at the interface by hand. The potentials have no explicit long-range electrostatics. PET-MAD's energies favour large dipoles more than r²SCAN's do, so it probably exaggerates differences between layers. The slab's free faces can set its gap. The melt's height is fixed by an assumed volume for each oxide, which the added thickness mostly repeats.", "note": "This is one small glass. Its step scatters from glass to glass by 0.6 to 1.2 V, depending on the layer, so only the mean of many is a prediction. A state's shares are as the DFT code divides it among the atoms, and another division would give other shares.", "zero_of_the_shifts": "The blank only adds HfO₂ to HfO₂, which should shift nothing, yet its vacuum step lies 0.26 ± 0.05 V from that of the stack with no layer, for an unknown cause. So the zero of these shifts is unsure by about that much, and those from the blank were mostly more negative than the measured ones.", "threshold_shift_of_all_cells_V": {"mean": -0.488, "standard_error": 0.071, "cells": 126, "mean_from_the_stack_with_no_layer": -0.225}, "r2SCAN": {"vacuum_step_hafnia_less_silica_eV": 0.163, "slab_gap_eV": 3.94, "highest_filled_state_shares": {"Si": 0.0, "O": 0.95, "Hf": 0.05, "Ac": 0.0, "Zr": 0.0}, "lowest_empty_state_shares": {"Si": 0.35, "O": 0.63, "Hf": 0.0, "Ac": 0.0, "Zr": 0.01}, "threshold_shift_V": -0.784, "largest_force_left_eV_per_angstrom": 0.103, "dopants": {"Ac": {"effective_coordination_number": 5.6, "oxygen_bond_angstrom": 2.556, "share_of_its_oxygens_on_Si": 0.59, "share_of_its_oxygens_on_Hf": 0.5}, "Zr": {"effective_coordination_number": 4.81, "oxygen_bond_angstrom": 2.046, "share_of_its_oxygens_on_Si": 0.76, "share_of_its_oxygens_on_Hf": 0.0}}, "Si_O_Si_bridges": 37, "oxygens_on_one_Si": 21, "O_O_bonds": 0}, "structure_from_the_learned_potentials": {"cell_angstrom": [10.5, 10.5, 30.0], "elements": "Si O O Si Si O O O O Si O O O Si O Si O Si O O O O Si O Si Si Si Si O O Si O O O Si Si Si Si O O O O Si O O O Si O O O O O O O O Si O O O O O O O O O Si O Si O Si O Si O O O Hf O O Hf O Hf Hf Hf O O Hf Hf O Hf O O O Hf O Hf O O O O O Hf Hf O O Hf O Hf O O O O O O Hf Hf O O Hf O O O O O Hf O Hf O O O Hf O Hf O O O Hf Hf O O Hf O O O O Ac O O O Ac O O Ac Zr O Zr O O O Zr O Ac O O O Zr O", "tags": "0111101011101010110111000111001100110100100001010011111111011110001000012122112121212112222112111121222122111121111221221211222222122112121121211111111111111111111111", "positions_angstrom": [[6.169, 8.598, 8.668], [10.428, 8.671, 9.894], [9.63, 3.14, 9.89], [10.11, 10.029, 11.056], [9.35, 6.525, 12.047], [3.147, 6.063, 6.909], [0.86, 3.17, 11.78], [7.966, 6.501, 6.166], [5.286, 8.102, 9.9], [7.615, 9.375, 16.527], [7.845, 7.831, 16.009], [3.481, 0.656, 8.329], [4.531, 9.094, 12.15], [1.668, 5.991, 7.599], [2.611, 8.271, 10.771], [1.436, 3.488, 6.3], [9.222, 9.39, 12.171], [1.654, 0.502, 13.141], [7.749, 8.847, 8.86], [3.266, 4.69, 15.461], [5.315, 1.192, 10.347], [1.683, 3.847, 17.202], [9.06, 3.06, 6.646], [9.16, 4.525, 7.29], [2.323, 1.757, 8.517], [9.759, 3.427, 11.513], [4.827, 4.934, 12.035], [1.292, 7.503, 10.342], [2.502, 4.258, 5.287], [5.231, 5.897, 5.509], [8.86, 7.893, 9.52], [5.898, 4.083, 11.144], [0.892, 1.212, 9.038], [1.892, 6.64, 9.079], [4.215, 7.954, 11.107], [1.684, 4.86, 15.933], [6.396, 6.218, 6.653], [9.274, 4.147, 15.778], [6.425, 4.864, 7.59], [9.197, 1.808, 7.679], [0.438, 6.847, 11.549], [5.918, 7.503, 7.509], [6.14, 3.351, 7.013], [2.119, 2.193, 6.964], [5.834, 2.175, 8.083], [2.723, 2.712, 9.825], [3.899, 4.96, 5.937], [9.348, 4.927, 11.911], [10.445, 3.09, 5.706], [4.702, 3.563, 6.264], [1.534, 6.459, 16.104], [2.792, 1.577, 12.394], [8.601, 2.494, 12.148], [0.676, 1.102, 14.222], [4.328, 6.396, 11.506], [2.445, 2.927, 11.441], [3.403, 4.084, 12.014], [9.251, 0.533, 10.11], [7.493, 2.953, 6.131], [3.812, 5.577, 18.079], [8.399, 7.19, 10.872], [6.699, 0.169, 12.496], [5.522, 4.071, 16.911], [9.209, 6.753, 8.497], [0.376, 6.528, 6.679], [5.028, 0.92, 8.747], [6.158, 8.108, 13.921], [9.854, 1.72, 9.162], [5.696, 10.062, 8.247], [9.309, 6.097, 7.049], [1.32, 4.409, 7.66], [4.376, 5.206, 16.581], [7.368, 10.084, 22.895], [7.76, 10.347, 15.179], [2.114, 2.348, 24.661], [5.618, 3.72, 23.185], [7.37, 3.28, 18.988], [7.997, 4.684, 14.931], [3.87, 6.303, 24.288], [2.125, 8.666, 20.988], [2.118, 3.718, 23.188], [5.704, 9.92, 19.331], [9.117, 8.97, 23.188], [3.95, 0.536, 18.991], [5.62, 5.158, 24.712], [7.378, 2.022, 20.596], [0.405, 7.216, 20.604], [7.366, 7.558, 22.704], [0.37, 6.305, 24.288], [0.365, 7.557, 22.704], [9.117, 7.599, 24.661], [5.634, 0.875, 20.833], [2.177, 9.918, 19.212], [5.619, 10.408, 24.711], [2.061, 4.48, 19.176], [2.713, 9.99, 13.813], [9.052, 3.438, 21.042], [7.399, 0.582, 19.09], [2.115, 7.598, 24.663], [9.137, 0.893, 20.889], [2.117, 8.969, 23.189], [7.369, 6.305, 24.287], [3.862, 7.557, 22.705], [6.126, 9.649, 17.166], [0.368, 1.055, 24.286], [0.368, 10.082, 22.898], [0.375, 1.982, 20.629], [5.6, 8.66, 21.007], [2.135, 0.876, 20.721], [9.12, 6.134, 20.78], [0.364, 2.306, 22.702], [0.253, 3.275, 19.121], [9.018, 9.756, 17.31], [9.078, 4.634, 19.321], [7.323, 7.164, 20.567], [9.118, 10.408, 24.711], [3.861, 2.306, 22.702], [5.674, 4.499, 19.169], [0.369, 4.834, 22.898], [2.118, 10.407, 24.712], [2.044, 3.425, 21.007], [5.615, 2.35, 24.657], [2.288, 6.113, 20.486], [3.853, 7.378, 20.581], [2.12, 5.157, 24.713], [3.868, 1.056, 24.286], [9.115, 2.35, 24.657], [3.868, 4.833, 22.898], [5.615, 7.599, 24.66], [9.118, 3.72, 23.186], [3.855, 3.364, 19.186], [7.368, 1.056, 24.284], [3.867, 10.082, 22.898], [0.344, 0.582, 18.983], [3.885, 8.524, 18.91], [5.617, 8.97, 23.187], [3.89, 1.96, 20.596], [7.363, 2.309, 22.701], [5.689, 3.437, 20.988], [9.096, 9.921, 19.462], [9.119, 5.158, 24.711], [9.19, 8.649, 21.074], [7.369, 4.835, 22.896], [2.045, 9.933, 17.132], [0.526, 1.378, 16.587], [7.36, 5.781, 19.012], [0.311, 4.332, 15.109], [4.922, 0.387, 14.979], [10.102, 7.312, 17.046], [0.337, 5.854, 18.994], [5.587, 2.306, 13.221], [3.911, 8.927, 16.01], [6.73, 6.346, 14.635], [5.121, 6.531, 15.962], [6.631, 2.251, 11.575], [0.976, 0.01, 11.705], [9.274, 4.949, 17.181], [0.341, 8.523, 19.06], [4.598, 0.361, 13.045], [5.566, 5.234, 13.455], [6.534, 2.242, 15.499], [7.456, 8.542, 19.17], [8.668, 7.055, 13.413], [5.416, 6.107, 20.484], [7.672, 9.262, 13.457], [8.968, 2.563, 16.016]]}, "structure_after_r2SCAN": {"cell_angstrom": [10.5, 10.5, 30.0], "elements": "Si O O Si Si O O O O Si O O O Si O Si O Si O O O O Si O Si Si Si Si O O Si O O O Si Si Si Si O O O O Si O O O Si O O O O O O O O Si O O O O O O O O O Si O Si O Si O Si O O O Hf O O Hf O Hf Hf Hf O O Hf Hf O Hf O O O Hf O Hf O O O O O Hf Hf O O Hf O Hf O O O O O O Hf Hf O O Hf O O O O O Hf O Hf O O O Hf O Hf O O O Hf Hf O O Hf O O O O Ac O O O Ac O O Ac Zr O Zr O O O Zr O Ac O O O Zr O", "tags": "0111101011101010110111000111001100110100100001010011111111011110001000012122112121212112222112111121222122111121111221221211222222122112121121211111111111111111111111", "positions_angstrom": [[6.169, 8.598, 8.668], [10.438, 8.659, 9.853], [9.631, 3.147, 9.849], [10.103, 10.018, 11.006], [9.411, 6.498, 12.023], [3.147, 6.063, 6.909], [0.863, 3.164, 11.723], [7.966, 6.501, 6.166], [5.304, 8.095, 9.895], [7.648, 8.984, 16.412], [7.851, 7.421, 15.984], [3.481, 0.656, 8.329], [4.629, 8.964, 12.201], [1.668, 5.991, 7.599], [2.659, 8.264, 10.759], [1.436, 3.488, 6.3], [9.247, 9.345, 12.113], [1.652, 0.478, 13.02], [7.749, 8.847, 8.86], [3.367, 4.343, 15.247], [5.287, 1.154, 10.338], [1.71, 3.566, 16.928], [9.06, 3.06, 6.646], [9.16, 4.525, 7.29], [2.323, 1.757, 8.517], [9.763, 3.408, 11.478], [4.842, 4.858, 11.965], [1.323, 7.521, 10.337], [2.502, 4.258, 5.287], [5.231, 5.897, 5.509], [8.866, 7.891, 9.522], [5.869, 3.994, 11.036], [0.892, 1.212, 9.038], [1.892, 6.64, 9.079], [4.254, 7.892, 11.113], [1.79, 4.614, 15.683], [6.396, 6.218, 6.653], [9.36, 3.913, 15.539], [6.425, 4.864, 7.59], [9.197, 1.808, 7.679], [0.481, 6.854, 11.533], [5.918, 7.503, 7.509], [6.14, 3.351, 7.013], [2.119, 2.193, 6.964], [5.834, 2.175, 8.083], [2.728, 2.744, 9.778], [3.899, 4.96, 5.937], [9.37, 4.916, 11.826], [10.445, 3.09, 5.706], [4.702, 3.563, 6.264], [1.783, 6.221, 15.888], [2.786, 1.559, 12.299], [8.617, 2.462, 12.096], [0.659, 1.068, 14.075], [4.351, 6.324, 11.426], [2.444, 2.923, 11.401], [3.39, 4.07, 11.977], [9.235, 0.512, 10.06], [7.493, 2.953, 6.131], [3.807, 5.185, 17.91], [8.422, 7.173, 10.871], [6.706, 0.132, 12.43], [5.581, 3.769, 16.735], [9.209, 6.753, 8.497], [0.376, 6.528, 6.679], [5.028, 0.92, 8.747], [6.232, 7.833, 13.838], [9.854, 1.72, 9.162], [5.696, 10.062, 8.247], [9.309, 6.097, 7.049], [1.32, 4.409, 7.66], [4.416, 4.879, 16.414], [7.422, 9.593, 22.661], [7.799, 9.969, 15.07], [2.169, 1.858, 24.426], [5.673, 3.229, 22.951], [7.422, 2.837, 18.72], [8.072, 4.418, 14.686], [3.924, 5.813, 24.054], [2.184, 8.204, 20.767], [2.172, 3.228, 22.953], [5.739, 9.483, 19.131], [9.172, 8.48, 22.954], [3.992, 0.111, 18.757], [5.675, 4.668, 24.477], [7.433, 1.585, 20.356], [0.467, 6.752, 20.376], [7.421, 7.068, 22.469], [0.424, 5.814, 24.054], [0.42, 7.066, 22.469], [9.172, 7.109, 24.427], [5.677, 0.432, 20.613], [2.212, 9.47, 19.017], [5.674, 9.918, 24.476], [2.12, 4.076, 18.942], [2.702, 9.946, 13.654], [9.13, 2.985, 20.777], [7.451, 0.148, 18.891], [2.169, 7.108, 24.429], [9.179, 0.446, 20.7], [2.172, 8.478, 22.955], [7.424, 5.814, 24.053], [3.917, 7.066, 22.47], [6.152, 9.29, 17.0], [0.422, 0.565, 24.051], [0.422, 9.592, 22.663], [0.413, 1.555, 20.388], [5.64, 8.198, 20.788], [2.186, 0.431, 20.505], [9.182, 5.675, 20.529], [0.418, 1.816, 22.467], [0.318, 2.809, 18.814], [9.068, 9.37, 17.147], [9.141, 4.222, 19.048], [7.378, 6.716, 20.335], [9.172, 9.918, 24.477], [3.916, 1.816, 22.468], [5.733, 4.066, 18.961], [0.424, 4.344, 22.664], [2.173, 9.917, 24.478], [2.083, 2.975, 20.758], [5.67, 1.859, 24.422], [2.347, 5.659, 20.285], [3.91, 6.925, 20.342], [2.175, 4.666, 24.478], [3.923, 0.565, 24.052], [9.17, 1.859, 24.423], [3.923, 4.343, 22.663], [5.67, 7.109, 24.425], [9.173, 3.23, 22.951], [3.903, 2.912, 18.927], [7.423, 0.566, 24.05], [3.922, 9.592, 22.664], [0.382, 0.143, 18.816], [3.934, 8.102, 18.687], [5.672, 8.48, 22.952], [3.933, 1.511, 20.349], [7.418, 1.818, 22.466], [5.745, 2.979, 20.75], [9.146, 9.483, 19.283], [9.174, 4.668, 24.477], [9.23, 8.171, 20.856], [7.423, 4.345, 22.661], [2.021, 9.491, 16.953], [0.625, 1.143, 16.514], [7.399, 5.335, 18.81], [0.37, 4.232, 14.862], [4.967, 0.168, 14.86], [10.262, 7.038, 16.783], [0.422, 5.423, 18.769], [5.569, 2.226, 13.186], [3.94, 8.568, 15.837], [6.818, 6.102, 14.601], [5.164, 6.23, 15.88], [6.633, 2.2, 11.57], [0.999, -0.012, 11.573], [9.318, 4.698, 16.952], [0.39, 8.098, 18.876], [4.573, 0.309, 12.985], [5.599, 5.104, 13.36], [6.66, 1.918, 15.472], [7.495, 8.115, 18.964], [8.787, 6.995, 13.404], [5.461, 5.654, 20.268], [7.599, 9.103, 13.279], [9.102, 2.332, 15.811]]}, "run_times": ["melt and quench of 2 cells with the learned potential PET-MAD, 64 runs (166 atoms): 3,029 to 5,940 s each on 4 vCPUs (AMD EPYC, Intel Xeon).", "r²SCAN relaxation, 128 runs (166 atoms): 300 to 3,095 s each on 16 vCPUs (AMD EPYC, Intel Xeon).", "HSE06 single point, 4 runs (166 atoms): 790 to 1,558 s each on 16 vCPUs (AMD EPYC, Intel Xeon)."]}